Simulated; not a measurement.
{"formula": "ScAg2", "space_group": "I4/mmm", "property": "surface energy and work function", "of": {"face": "(1 1 0)", "termination": "ScAg2, with ScAg2 at 2.50 Å beneath it as cut"}, "method": {"name": "r²SCAN on a slab", "program": "dft", "known_error": "In our r²SCAN tests, work functions were 0.2 eV too low on average and up to 0.7 (37 faces of 16 crystals), and five elements' mean surface energies within 21% of measurement; compounds' are untested."}, "notes": ["The surface stress is rough: in our test on one face of a metal, it went from 0.8 to 1.9 N/m with the mesh and the thickness.", "The cut breaks 18.0 Sc–Ag (2.91 Å), 9.0 Ag–Ag (2.91 Å) and 9.0 Sc–Sc (3.53 Å) bonds per nm², for the two new faces together.", "The slab is bare and stoichiometric. A learned potential (PET-OMat) chose its cut and starting positions, from which r²SCAN relaxed it. A reconstruction may have been missed, and no other thickness was tried."], "structure": {"cell": {"a": 3.535, "c": 8.911}, "sites": [["Sc", "2a", 0, 0, 0], ["Ag", "4e", 0, 0, 0.3331]], "relaxed_in": "r²SCAN", "starting_structure": "a calculated one from the Materials Project", "slab": {"atoms": 18, "thickness_A": 15.0, "surface_cell": {"a": 5.0, "b": 5.11, "gamma": 119.3}}}, "values": {"surface_energy_J_per_m2": 1.22, "work_function_eV": 4.09, "tensile_surface_stress_averaged_over_directions_N_per_m": 1.1, "outer_atoms_move_out_from_slab_middle_A": {"Sc": 0.02, "Ag": -0.07}}, "ground_state": {"method": "r²SCAN", "program": "dft", "energy_above_hull_meV_per_atom": 0, "magnetic_order": "none"}, "run_times": {"this_property": ["The learned potential PET-OMat, first guess at the structure, which DFT may not use (3 atoms): 6 s on 4 vCPUs (Intel Xeon).", "The learned potential PET-OMat, screening and relaxations of candidate slabs, 3 runs (at most 112 atoms): from 16 s (1 face) to 62 s (12 faces) on 16 vCPUs (Intel Xeon), summing to 96 s.", "r²SCAN relaxation in a fixed cell, 4 runs (cell with vacuum): from 12 s (12 atoms, 121 k-points, 3 steps) to 84 s (30 atoms, 44 k-points, 4 steps) on 16 vCPUs (AMD EPYC), summing to 2.7 min.", "r²SCAN single point, 3 runs (cell with vacuum): from 21 s (18 atoms, 121 k-points) to 1.7 min (30 atoms, 96 k-points) on 16 vCPUs (AMD EPYC), summing to 3.0 min.", "r²SCAN single point, 5 runs: from 25 s (3 atoms, 3,146 k-points) to 39 s (6 atoms, 1,920 k-points) on 4 vCPUs (AMD EPYC), summing to 2.6 min.", "Together these used 2.1 vCPU-hours.", "These runs were for 4 cuts of its faces together."]}}